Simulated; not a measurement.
{"formula": "CaAuF5", "space_group": "P-1", "property": "large polarons", "method": {"name": "r²SCAN, by Fröhlich's model and Feynman's solution of it, from the band masses, the Born charges and the vibrations at Γ", "program": "dft", "known_error": "In our tests on six simple semiconductors and halides, the electrons' coupling lay within 20% of the value that follows from measurements in five (listed by Devreese, arXiv:cond-mat/0004497) and was half of it in CuCl (whose measured phonon we took from memory), and holes, edges of d or f bands and compounds of Pb, Bi or Po weren't tested."}, "notes": ["Spin–orbit coupling is left out. Where an edge is made of the levels of Au, other than s levels, it can change that carrier's mass severalfold, and the other values change with the mass.", "Masses are in electron masses, at the polar phonons' energy from each band edge, and α is the Fröhlich coupling. The model leaves out short-range forces, which can trap a carrier whatever its α.", "Here k is in the reciprocal vectors of the cell that is given.", "The remaining notes are on the crystal's structure and ground state.", "In our tests on compounds of Rh, Ir, Pd, Pt or Au with oxygen or a halogen, the gap in r²SCAN was typically 30 to 50% narrower than HSE06's, which may itself be too wide.", "With spin–orbit coupling a gap in r²SCAN is usually too narrow, so it needn't be nearer the real one than the gap without."], "values": {"electron_frohlich_coupling": null, "electron_polaron_binding_meV": null, "electron_polaron_mass_m_e": null, "hole_frohlich_coupling": null, "hole_polaron_binding_meV": null, "hole_polaron_mass_m_e": null, "mean_longitudinal_polar_phonon_meV": 32}, "structure": {"cell": {"a": 4.29, "b": 5.083, "c": 5.957, "alpha": 93.4, "beta": 101.71, "gamma": 109.5}, "sites": [["Ca", "1a", 0, 0, 0], ["Au", "1g", 0, 0.5, 0.5], ["F", "1d", 0.5, 0, 0], ["F", "2i", 0.1045, 0.3839, 0.7992], ["F", "2i", 0.2023, 0.2574, 0.3706]], "relaxed_in": "r²SCAN", "starting_structure": "a calculated one, made by putting other elements into a structure from the Materials Project or the Crystallography Open Database and relaxing it with the learned potential PET-OMat"}, "ground_state": {"method": "r²SCAN", "program": "dft", "energy_above_hull_meV_per_atom": 68, "magnetic_order": "none"}, "notes_on_the_results": {"notes": ["ε∞ is 2.27 and ε₀ is 6.43, and 1/ε∞ − 1/ε₀, as a mean over directions, is 0.279. The longitudinal polar modes that screen most lie between 10 and 79 meV. One mean stands for them only roughly.", "Electrons, at Γ: the conductivity mass is 4.5, and α uses ⟨√m⟩² = 5.9. Summed over the polar modes, α is 14.79, and with a mean phonon of 32 meV the length √(ħ/2mω) is 4.5 Å. The polaron is bound by 841 meV, and its mass is 14000. With the band's anisotropy, the coupling is taken to add to the polaron's mass as α = 20.29 would in a round band. By direction and band, the masses run from about 2.3 to 41 or more, so one mass stands for them only roughly. The polaron's binding and mass are unsure, since so strongly coupled a carrier may well trap itself and hop, which a large polaron's model doesn't describe. None of these numbers for the electrons counts as a value, since in r²SCAN another valley at a point near k = (−0.31, 0.45, 0.44), or a flat stretch of the band, lies within 0.05 eV of their edge, and the model leaves that out.", "Holes, at the zone-boundary point k = (0, 0, 0.5): the conductivity mass is 4.4, and α uses ⟨√m⟩² = 4.6. Summed over the polar modes, α is 13.05, and with a mean phonon of 33 meV the length √(ħ/2mω) is 5.0 Å. The polaron is bound by 684 meV, and its mass is 2600. By direction and band, the masses run from about 3.0 to 9.7 or more, so one mass stands for them only roughly. The polaron's binding and mass are unsure, since so strongly coupled a carrier may well trap itself and hop, which a large polaron's model doesn't describe. None of these numbers for the holes counts as a value, since in r²SCAN another valley at the zone-boundary point k = (−0.5, 0.5, 0.5), or a flat stretch of the band, lies within 0.05 eV of their edge, and the model leaves that out."]}, "run_times": {"this_property": ["r²SCAN DFPT Γ-point phonons, permittivity and Born charges with their ground state (7 atoms, 80 k-points, further k-points of its own for the field's response): 21 s on 16 vCPUs (Intel Xeon).", "r²SCAN single point with band energies, 8 runs (7 atoms, 80 k-points): from 9 s (bands at 7 k-points) to 19 s (bands at 189 k-points) on 4 vCPUs (Intel Xeon), summing to 1.7 min.", "Together these used 12 vCPU-minutes."]}}